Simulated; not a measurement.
{"formula": "Mo2O3(PO4)2", "space_group": "P2_1/m", "property": "relaxed structure and formation energy", "method": {"name": "r²SCAN", "program": "dft", "known_error": "On oxides and halides in our tests, it missed measured formation enthalpies by 0.07 eV per atom and volumes by 1% on average. Its competing phases and elements may have used any of our builds. Put on one zero, their energies agreed within 0.13 meV per atom in nine of ten, but about one magnetic run in fifty ended in another state."}, "notes": ["A learned potential took the relaxation's first steps, and DFT finished it. No distortion of lower symmetry was looked for, except any that an order of spins or orbitals brings, so the crystal may be unstable against one.", "The hull is built from a list of measured and predicted phases of these elements, in the same method. Most of those were relaxed by a learned potential and then loosely by DFT, which in a few left the potential's cell as it was.", "In our tests the cohesive energies of 22 transition metals missed by 0.4 eV per atom on average, and a compound carries its elements' errors in proportion.", "A label such as Mo1 counts that element's sites, in the structure's order.", "The formation energy is relative to bcc Mo, black P (measured enthalpies usually start from red P or else from white P, which lies higher) and O₂ molecules.", "The relaxed crystal is itself among the listed phases, one from the Materials Project.", "The gap in r²SCAN is typically 20 to 30% too narrow, by our tests."], "structure": {"cell": {"a": 7.54, "b": 6.349, "c": 9.037, "beta": 105.06}, "sites": [["Mo", "2e", 0.1035, 0.25, 0.2142], ["Mo", "2e", 0.3258, 0.25, 0.6496], ["P", "2e", 0.5657, 0.25, 0.3822], ["P", "2e", 0.9913, 0.25, 0.8317], ["O", "2e", 0.1005, 0.25, 0.7048], ["O", "2e", 0.1275, 0.25, 0.9863], ["O", "2e", 0.145, 0.25, 0.4135], ["O", "2e", 0.3996, 0.25, 0.2493], ["O", "2e", 0.4699, 0.25, 0.8225], ["O", "2e", 0.5187, 0.25, 0.5393], ["O", "2e", 0.8734, 0.25, 0.1553], ["O", "4f", 0.1347, 0.5578, 0.199], ["O", "4f", 0.3108, 0.5545, 0.6173]], "relaxed_in": "r²SCAN", "before_relaxation": {"source": "a calculated one from the Alexandria database", "space_group": "P2_1/m", "cell": {"a": 7.744, "b": 6.437, "c": 9.127, "beta": 105.23}, "sites": [["Mo", "2e", 0.1038, 0.25, 0.2152], ["Mo", "2e", 0.3299, 0.25, 0.6494], ["P", "2e", 0.561, 0.25, 0.3795], ["P", "2e", 0.9962, 0.25, 0.8309], ["O", "2e", 0.1085, 0.25, 0.7092], ["O", "2e", 0.1254, 0.25, 0.9884], ["O", "2e", 0.1501, 0.25, 0.4178], ["O", "2e", 0.3953, 0.25, 0.2483], ["O", "2e", 0.4755, 0.25, 0.824], ["O", "2e", 0.5191, 0.25, 0.5381], ["O", "2e", 0.875, 0.25, 0.1597], ["O", "4f", 0.1285, 0.5596, 0.2017], ["O", "4f", 0.3177, 0.5565, 0.6213]]}}, "values": {"formation_energy_eV_per_atom": -2.182, "energy_above_hull_meV_per_atom": 7, "cohesive_energy_eV_per_atom": 5.47, "band_gap_eV": 2.08, "gap_is_direct": false, "least_direct_gap_eV": 2.1, "density_g_per_cm3": 3.42, "volume_Å3_per_atom": 13.92, "magnetic_order": "none", "dimensions_of_bonding": 3, "is_polar": false, "nearest_neighbours_Å": {"P–O": 1.49, "Mo–O": 1.65}, "neighbours": {"Mo1": "6 O (2 at 1.68 to 1.75 and 4 at 1.98 to 2.17 Å, the nearest two 103° apart) [MoO₆ octahedron, uneven bonds, angles 78 to 103°]", "Mo2": "6 O (1 at 1.65, 4 at 1.89 to 1.97 and 1 at 2.21 Å) [MoO₆ octahedron, uneven bonds, angles 82 to 100°]", "P1 and P2": "4 O at 1.49 to 1.58 Å", "O1, O2, O6, O8 and O9": "1 P at 1.50 to 1.58 Å and 1 Mo at 1.89 to 2.11 Å (P–O–Mo 134 to 150°)", "O3": "2 Mo at 1.75 and 2.21 Å (153° apart)", "O4": "1 P at 1.49 Å and 1 Mo at 2.17 Å (P–O–Mo 137°)", "O5 and O7": "1 Mo at 1.65 to 1.68 Å"}, "shortest_distances_of_other_pairs_Å": {"Mo–Mo": 3.86}, "lowest_mixture_of_other_formulas": [{"formula": "Mo4O4(PO4)5", "space_group": "C2/c", "share_of_atoms": 0.88, "formation_energy_eV_per_atom": -2.197, "structure_is_from": "the Materials Project"}, {"formula": "MoO3", "space_group": "P2_1/c", "share_of_atoms": 0.107, "formation_energy_eV_per_atom": -2.069, "structure_is_from": "the Materials Project"}, {"formula": "O2", "space_group": "C2/m", "share_of_atoms": 0.013, "formation_energy_eV_per_atom": -0.028, "structure_is_from": "the Materials Project"}], "energy_above_that_mixture_meV_per_atom": -27}, "measured": ["Measured on Mo2P2O11 (Pnma): volume 13.79 Å³/atom (diffraction)."], "notes_on_the_results": {"notes": ["Through its 6 O, each Mo shares corners with 1 Mo (Mo–O–Mo 153°) and 4 P. Through its 4 O, each P shares corners with 4 Mo.", "The crystal lies 7 meV per atom above another structure of this formula, one built by analogy with a form of W₂P₂O₁₁, in space group Pnma. That structure has a formation energy of −2.188 eV per atom and 13.3 Å³ per atom, and is listed with 60 atoms in its primitive cell. On its own mesh of k-points, that structure's gap is 2.1 eV in r²SCAN.", "The MoO₃ in the mixture lies 28 meV per atom below a measured form, which is in space group Pnma (COD 9014987).", "Another structure of this formula, one from the Materials Project in space group Pnma, lies 10 meV per atom above the crystal.", "No moments survive from a start with parallel spins.", "The band gap is indirect, from the zone-boundary point k = (0.5, 0, 0) to a point near k = (0, 0.2, 0.5). The least direct gap lies at the zone-boundary point k = (0, 0, 0.5). Here k is in the reciprocal axes of the conventional cell."]}, "run_times": {"relaxation_and_ground_state": ["The learned potential PET-MAD, first guess at the structure, which DFT may not use (30 atoms): 14 s on 4 vCPUs (Intel Xeon).", "r²SCAN single point, 2 runs (30 atoms): 10 s (24 k-points, spin-polarised) and 13 s (100 k-points) on 16 vCPUs (AMD EPYC).", "r²SCAN relaxation (30 atoms, 24 k-points, 9 steps): 14 s on 16 vCPUs (AMD EPYC).", "r²SCAN single point with band energies, 3 runs (30 atoms, 24 k-points): from 5 s (bands at 10 k-points) to 21 s (bands at 59 k-points) on 16 vCPUs (AMD EPYC), summing to 46 s.", "Together these used 23 vCPU-minutes."]}}